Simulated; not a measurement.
{"title": "GaCl(g) → GaCl*, on GaN(11-20)", "sort": "adsorption of a growth species", "process": "epitaxy on GaN from the vapour, or its doping, pretreatment or contamination", "equation": "GaCl(g) → GaCl*", "surface": "GaN(11-20): the unreconstructed a-plane. It is clean. In the equation, * marks a group on the surface.", "molecules": ["gallium monochloride"], "series": [{"series": "adsorption of a growth species, as the face changes (reaction: GaCl(g) → GaCl*; crystal: GaN; cover: none)", "what_changes": "the face", "here": "(11-20)"}, {"series": "adsorption of a growth species, as the reaction changes (crystal: GaN; face: (11-20); cover: none)", "what_changes": "the reaction", "here": "GaCl(g) → GaCl*"}, {"series": "adsorption of a growth species, as the crystal changes (reaction: GaCl(g) → GaCl*; face: (11-20); cover: none)", "what_changes": "the crystal", "here": "GaN"}], "method": {"slab": "The slab has 5 atomic layers, and was built at the bulk's r²SCAN+rVV10 lattice constants. Its lowest layer is held, as is the underside's ending of H. The top's reconstruction and cover were chosen, and weren't tested against others. For this record DFT relaxed all but the 32 held atoms of the slab's 96 (Ga₄₀N₄₀H₁₆), in a periodic cell of 11.01 by 10.35 Å at 90° (1.14 nm²) that is 22.5 Å high.", "dft": "Plane-wave PAW DFT in our DFT code, with a cutoff of 510 eV (around which the plane waves fade out), a 2×2 mesh of k-points shifted from Γ by 0.5 and 0.5 of a step, Gaussian smearing of 0.02 eV and a dipole correction. Each gas is one molecule in a box, at the same cutoff. Structures were converged on r²SCAN+rVV10's own forces, to 0.03 eV/Å unless a doubt says otherwise, by our optimiser, in which a learned potential only chooses the next point. Each energy is then a single point with a search for lower electronic states, magnetic ones included. The values in HSE06-D3(BJ), rev-vdW-DF2, RPBE and ωB97M-V are such single points on r²SCAN+rVV10's structures, and not those methods' own minima or saddles. RPBE has no dispersion term, so can put a state that dispersion binds, as it does a large adsorbed molecule, far too high.", "search": "Where a state's sites or forms were searched, that was done with the potential PET-MAD (PET-MAD-S 1.6, learned from r²SCAN without spin), with D3(BJ) added. DFT relaxed the lowest few, and its lowest is given, passing over any that were seen to have split or swapped atoms. A lower form may exist."}, "known_errors": ["This sort of step hasn't been checked against measurements. Where 17 of our saddles' energies from the gas were set against experiments, mostly for small molecules on silicon and metals, r²SCAN+rVV10 was off by 0.38 eV on average (70% of their mean size), and too low in 16. On the same structures the error was 0.30 eV (55%) in rev-vdW-DF2, 0.28 eV (51%) in RPBE.", "On our structures, mostly of non-metals, VASP's single points repeated 133 of r²SCAN+rVV10's barriers to 0.008 eV on average (1% of their mean size), and 159 reaction energies to 0.012 eV (1%). A finer k-mesh moved such values by under 0.01 eV on average (under 1%), and by 0.17 eV at most.", "Energies are electronic ones, extrapolated to no smearing, with no zero-point, thermal or entropy terms and no spin–orbit coupling. They hold for this slab and coverage, and the slab's size wasn't varied for this case."], "values": [{"quantity": "adsorption energy", "definition": "The energy with the molecule in the lowest place that was found, less that of the surface and the molecule apart, so it's negative where it binds. No path from the gas was calculated.", "eV": {"r²SCAN+rVV10": -2.12, "HSE06-D3(BJ)": -2.14, "rev-vdW-DF2": -1.69, "RPBE": -0.91, "ωB97M-V": -1.91}, "agreement": "The slab's 4 methods with dispersion agree on the sign, and span 0.45 eV, or 21% of r²SCAN+rVV10's value. RPBE, without dispersion, has the same sign as r²SCAN+rVV10."}], "states": {"about": "All of these are r²SCAN+rVV10's, unless a key names another method. An atom's number is its place in the cell, and a bonded neighbour is any atom within about 1.3 times the sum of the covalent radii, which at a saddle can be a mere contact. A slab's gap and edges are those of the whole thin slab at its k-points, surface states and underside included, so they aren't the material's own. Those points omit Γ, so they can overstate even the slab's gap, and serve only to compare states. Where a molecule has no bound empty level, its LUMO is a state of its box. The dipole is the whole cell's, and is positive where its positive end is on top.", "each": [{"state": "the surface", "formula": "Ga₄₀N₄₀H₁₆", "forms_relaxed_by_dft": 1, "gap_eV": {"r²SCAN+rVV10": 3.13, "HSE06-D3(BJ)": 3.98}, "band_edges_from_the_vacuum_eV": {"r²SCAN+rVV10": {"highest_filled": -6.19, "lowest_empty": -3.05}, "HSE06-D3(BJ)": {"highest_filled": -6.61, "lowest_empty": -2.63}}, "dipole_e_Å": 0.05}, {"state": "GaCl in the gas", "formula": "GaCl", "bonded_neighbours_Å": {"Ga1": "Cl2 2.20", "Cl2": "Ga1 2.20"}, "bader_charges_e": {"Ga1": 0.65, "Cl2": -0.65}, "homo_lumo_gap_eV": {"r²SCAN+rVV10": 4.64, "HSE06-D3(BJ)": 5.15}}, {"state": "GaCl on the surface", "formula": "Ga₄₁N₄₀H₁₆Cl", "forms_relaxed_by_dft": 6, "bonded_neighbours_Å": {"Ga97": "N8 2.00, Cl98 2.40, Ga10 2.60", "Cl98": "Ga6 2.34, Ga97 2.40"}, "bader_charges_e": {"Ga97": 0.76, "Cl98": -0.61}, "gap_eV": {"r²SCAN+rVV10": 2.66, "HSE06-D3(BJ)": 3.39}, "band_edges_from_the_vacuum_eV": {"r²SCAN+rVV10": {"highest_filled": -5.82, "lowest_empty": -3.15}, "HSE06-D3(BJ)": {"highest_filled": -6.18, "lowest_empty": -2.79}}, "dipole_e_Å": 0.11, "positions_Å": "Ga6 10.22 2.58 13.60; N8 10.01 4.51 13.66; Ga10 6.33 5.30 13.64; Ga97 8.45 4.49 14.91; Cl98 9.18 2.34 15.68"}]}, "run_times": ["relaxations with the learned potential PET-MAD and D3(BJ) (98 atoms): 115 s on 8 vCPUs (Intel Xeon).", "r²SCAN+rVV10 relaxation in our DFT code, with the learned potential PET-MAD choosing the steps, 7 runs (96 to 98 atoms): 33 to 348 s each on 16 vCPUs (AMD EPYC, Intel Xeon).", "r²SCAN+rVV10 single point in our DFT code, with a search for lower electronic states, 7 runs (96 to 98 atoms): 67 to 261 s each on 16 vCPUs (AMD EPYC, Intel Xeon).", "rev-vdW-DF2 single point in our DFT code, with a search for lower electronic states, 2 runs (96 to 98 atoms): 60 to 88 s each on 16 vCPUs (AMD EPYC).", "RPBE single point in our DFT code, with a search for lower electronic states, 2 runs (96 to 98 atoms): 185 to 232 s each on 16 vCPUs (Intel Xeon).", "HSE06-D3(BJ) single point in our DFT code, with a search for lower electronic states, 2 runs (96 to 98 atoms): 609 to 1,489 s each on 16 vCPUs (AMD EPYC, Intel Xeon).", "ωB97M-V single point in our DFT code, with a search for lower electronic states, 2 runs (96 to 98 atoms): 1,817 to 4,077 s each on 16 vCPUs (AMD EPYC, Intel Xeon).", "r²SCAN+rVV10 relaxation of a molecule in our DFT code, with the learned potential PET-MAD choosing the steps (2 atoms): 15 s on 8 vCPUs (AMD EPYC).", "r²SCAN+rVV10 single point of a molecule in our DFT code, with a search for lower electronic states (2 atoms): 13 s on 8 vCPUs (AMD EPYC).", "rev-vdW-DF2 single point of a molecule in our DFT code, with a search for lower electronic states (2 atoms): 8 s on 8 vCPUs (AMD EPYC).", "RPBE single point of a molecule in our DFT code, with a search for lower electronic states (2 atoms): 5 s on 8 vCPUs (AMD EPYC).", "HSE06-D3(BJ) single point of a molecule in our DFT code, with a search for lower electronic states (2 atoms): 11 s on 8 vCPUs (AMD EPYC).", "ωB97M-V single point of a molecule in our DFT code, with a search for lower electronic states (2 atoms): 25 s on 8 vCPUs (AMD EPYC)."]}